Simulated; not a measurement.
{"formula": "Y4InGa3", "space_group": "Pmm2", "property": "plasma frequency and Fermi velocity", "method": {"name": "r²SCAN", "program": "The DFT code and BoltzTraP2 26.3.1", "known_error": "In our tests on 28 metals, its plasma frequencies missed the measured ones by 13% in the median and were mostly too high, most of all in the magnets Fe and FeSn, at 1.7 and 2.6 times the measured."}, "notes": ["BoltzTraP2 interpolated the bands from 1224 irreducible k-points. The sums over the Fermi surface are at 300 K, without spin–orbit coupling. The plasma frequency is Drude's, unscreened. All electrons are taken to have one mean free path λ, which isn't calculated. Correlations that make electrons heavier are left out.", "These are the figures of the magnetic order that is given, and can change much with that order."], "caution": "The crystal's structure or ground state is in some doubt; see the notes after the results.", "values": {"plasma_frequency_eV": 2.94, "rms_fermi_velocity_1e5_m_per_s": 3.89, "resistivity_times_mean_free_path_1e-16_ohm_m2": 23.6, "lowest_plasma_frequency_eV": 2.23, "highest_plasma_frequency_eV": 3.45, "resistivity_times_mean_free_path_along_best_axis_1e-16_ohm_m2": 16.8, "resistivity_times_mean_free_path_along_worst_axis_1e-16_ohm_m2": 40.1, "spin_polarisation_of_current_percent": 33}, "structure": {"cell": {"a": 4.136, "b": 4.383, "c": 11.03}, "sites": [["Y", "1a", 0, 0, 0], ["Y", "1b", 0, 0.5, 0.4866], ["Y", "1c", 0.5, 0, 0.2689], ["Y", "1d", 0.5, 0.5, 0.7771], ["In", "1a", 0, 0, 0.7072], ["Ga", "1b", 0, 0.5, 0.2063], ["Ga", "1c", 0.5, 0, 0.5464], ["Ga", "1d", 0.5, 0.5, 0.0601]], "relaxed_in": "r²SCAN", "starting_structure": "a calculated one from the Alexandria database"}, "ground_state": {"method": "r²SCAN", "program": "dft", "energy_above_hull_meV_per_atom": 18, "magnetic_order": "ferromagnetic"}, "notes_on_the_results": {"notes": ["The plasma frequency is 3.45 eV along a, 3.02 along b and 2.23 along c, with a root mean square of 2.94.", "The resistivity times λ is 16.8 × 10⁻¹⁶ Ω m² along a, 23.3 along b and 40.1 along c, with a harmonic mean of 23.6.", "The mean plasma frequency is 2.40 eV for the majority spin and 1.70 eV for the minority spin, which add in squares. In these sums the two spins have 0.38 and 0.17 states per eV and atom, with root-mean-square velocities of 3.81 and 4.04 × 10⁵ m/s. With one relaxation time, the current's spin polarisation is 33%, in favour of the majority spin.", "The remaining notes are on the crystal's structure and ground state.", "DFT often gives a metal weak moments that the real one lacks, so this one's may not be real."]}, "run_times": {"this_property": ["r²SCAN single point with band energies, 7 runs (8 atoms, 432 k-points, spin-polarised): from 31 s (bands at 72 k-points) to 69 s (bands at 1,224 k-points) on 16 vCPUs (AMD EPYC), summing to 5.3 min.", "BoltzTraP2, band interpolation and Boltzmann transport, 4 runs (8 atoms, 18 bands): from 7 s (72 irreducible k-points) to 19 s (1,224 irreducible k-points) on 4 vCPUs (AMD EPYC), summing to 43 s.", "Together these used 88 vCPU-minutes."]}}